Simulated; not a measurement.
{"formula": "SrS", "space_group": "Fm-3m", "property": "the electronic and static permittivities, Born charges and optical vibrations at Γ", "method": {"name": "the dielectric response, starting from the crystal as relaxed in PBEsol", "program": "our DFT code", "run_in": "PBEsol", "as_run": ["Our DFT code calculated the response to a field and the vibrations at Γ by perturbation theory in PBEsol, for the relaxed crystal."], "by_quantity": ["birefringence: PBEsol, of the electrons alone, at long wavelengths; in size", "refractive index: PBEsol, of the electrons alone, at long wavelengths"], "in_general": "Perturbation theory gives the electronic permittivity and, except in most magnets, the Born charges. Where it can't take the ground state's functional, another stands in. Harmonic vibrations give the ions' part. Against measurements, r²SCAN's electronic permittivity was typically 5% off (HSE06's 2%), at worst 31% high or 66% low, and the top frequency 3%. Across 120 crystals, r²SCAN's static permittivity was typically 4% off below 20, and 21% above. Our DFT code gives the electrons' response and force constants. A repeat uses VASP. Our own scripts take slopes where runs give only forces or Berry phases, impose symmetry and sum rules, find the modes, and apply Gonze and Lee's formulas."}, "notes": ["Our DFT code calculated the response to a field and the vibrations at Γ by perturbation theory in PBEsol, for the relaxed crystal."], "values": {"electronic_permittivity": 4.85, "static_permittivity": 11.5, "refractive_index": 2.202, "birefringence": 0, "lowest_optical_vibration_at_Γ_in_cm⁻¹": 184, "highest_vibration_at_Γ_without_the_longitudinal_shift_in_cm⁻¹": 184, "highest_vibration_at_Γ_with_the_longitudinal_shift_in_cm⁻¹": 284}, "structure": {"cell": {"a": 5.97}, "sites": [["Sr", "4a", 0, 0, 0], ["S", "4b", 0.5, 0.5, 0.5]], "relaxed_in": "PBEsol", "starting_structure": "a measured one from the Crystallography Open Database"}, "notes_on_the_results": {"notes": ["Electronic permittivity ε∞, with the ions held: 4.85. Well below the gap and above the vibrations, the mean gives a refractive index of 2.202.", "Born charges in e, as means over directions: Sr +2.39, S −2.39.", "Static permittivity, with the ions free and the cell held: 11.5. The ions' part comes from the vibration at 184 cm⁻¹, whose kinetic energy is 73% S and 27% Sr.", "Optical vibrations at Γ, without the longitudinal shift, in cm⁻¹: 184* (×3). Those marked * are infrared-active. With the field that a long polar wave brings, the highest frequency in any direction is 284 cm⁻¹."]}, "run_times": {"this_calculation": ["Our DFT code, PBEsol DFPT Γ-point phonons, permittivity and Born charges with their ground state (2 atoms, 7×7×7 k-mesh, 8×8×8 k-mesh for the field's response in a reduced basis): 6 s on 4 vCPUs (Intel Xeon)."]}}